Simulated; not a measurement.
{"formula": "TlPO3", "space_group": "P-42_1c", "property": "elastic stiffness", "method": {"name": "r²SCAN, from the stresses under strains of about 1% with the atoms relaxed, at 0 K", "program": "dft", "known_error": "In our tests of r²SCAN on semiconductors and insulators without moments, the bulk modulus was typically 6% from the measured one (167 crystals), and the shear modulus 4%, mostly too high (57)."}, "notes": ["The constants are the independent ones, in Voigt's notation, with x along a and y in the plane of a and b.", "The first three moduli are a polycrystal's, as Hill's means of Reuss's and Voigt's bounds, and they give the sound speeds and the Debye temperature. The hydrostatic bulk modulus is a single crystal's, in the limit of zero pressure. The minimum conductivity is Cahill's estimate of what vibrations alone would carry in the same solid fully disordered, at high temperature, and isn't the crystal's.", "An elastically stable crystal can still have unstable vibrations.", "The values leave out spin–orbit coupling.", "The remaining notes are on the crystal's structure and ground state.", "The gap in r²SCAN is typically 20 to 30% too narrow, by our tests.", "With spin–orbit coupling a gap in r²SCAN is usually too narrow, so it needn't be nearer the real one than the gap without."], "caution": "Some of these results are doubtful; see the notes after them.", "values": {"bulk_modulus_GPa": 25.7, "shear_modulus_GPa": 7.1, "young_modulus_GPa": 19.6, "poisson_ratio": 0.37, "elastically_stable": true, "elastic_constants_GPa": {"C11": 43.9, "C12": 15.0, "C13": 19.8, "C33": 35.1, "C44": 3.1, "C66": 14.8}, "density_g_per_cm3": 5.83, "hydrostatic_bulk_modulus_GPa": 25.7, "bulk_modulus_bounds_GPa": [25.7, 25.7], "shear_modulus_bounds_GPa": [5.5, 8.8], "universal_anisotropy_index": 2.9, "bulk_over_shear_modulus": 3.6, "young_moduli_along_x_y_z_GPa": [32.3, 32.3, 21.8], "linear_compressibilities_along_x_y_z_per_TPa": [11.9, 11.9, 15.0], "longitudinal_sound_speed_km_per_s": 2.46, "transverse_sound_speed_km_per_s": 1.11, "mean_sound_speed_km_per_s": 1.25, "debye_temperature_K": 147, "minimum_lattice_thermal_conductivity_W_per_m_K": 0.41}, "structure": {"cell": {"a": 7.613, "c": 11.148}, "sites": [["Tl", "4c", 0, 0, 0.167], ["Tl", "4d", 0, 0.5, 0.2251], ["P", "8e", 0.1531, 0.2201, 0.4675], ["O", "8e", 0.0563, 0.8024, 0.4466], ["O", "8e", 0.1177, 0.308, 0.037], ["O", "8e", 0.1982, 0.7697, 0.6547]], "relaxed_in": "r²SCAN", "starting_structure": "a calculated one from the Materials Project"}, "ground_state": {"method": "r²SCAN", "program": "dft", "energy_above_hull_meV_per_atom": 0, "magnetic_order": "none"}, "notes_on_the_results": {"notes": ["The crystal is so anisotropic that its polycrystal's shear modulus, and what follows from that, is only a rough guide.", "The remaining notes are on the crystal's structure and ground state.", "The ground state's band edges weren't searched for again with spin–orbit coupling, so its gap with that may be too wide."]}, "run_times": {"this_property": ["r²SCAN relaxation in a fixed cell for the elastic constants, 5 runs (40 atoms, 36 k-points): from 32 s (1 step) to 9.0 min (8 steps) on 4 vCPUs, summing to 21 min."]}}